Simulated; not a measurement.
{"formula": "PdAu3Al2", "space_group": "C2/m", "property": "Bader charges", "method": {"name": "r²SCAN, with Bader's analysis of the density", "program": "our DFT code", "known_error": "In our tests on over 100 crystals, our DFT code's and VASP's mean charges of an element differed by 0.01 e in the median, and by about 0.3 e at most, in perchlorates, where our DFT code's match a calculation with all the electrons."}, "notes": ["Sites are numbered by element in the order of the structure's list, and are given only where an element's atoms differ by 0.05 e or more.", "A Bader charge is not an oxidation state: in a salt it's usually smaller, and in an alloy it also counts how the atoms share the space.", "Our own script averages the atoms' charges, and gives any maximum of the density on a bond between two like atoms of a non-metal or metalloid to those atoms.", "Electrons between the atoms, as in an electride, count as an atom's unless the density has a maximum there.", "The values leave out spin–orbit coupling."], "structure": {"cell": {"a": 12.561, "b": 3.901, "c": 8.982, "beta": 118.11}, "sites": [["Pd", "4i", 0.1279, 0, 0.0766], ["Au", "4i", 0.038, 0, 0.3488], ["Au", "4i", 0.2921, 0, 0.6382], ["Au", "4i", 0.3752, 0, 0.3563], ["Al", "4i", 0.2136, 0, 0.8684], ["Al", "4i", 0.4744, 0, 0.1328]], "relaxed_in": "r²SCAN", "starting_structure": "a calculated one from the Alexandria database"}, "values": {"mean_charges_e": {"Pd": -1.65, "Au": -0.64, "Al": 1.79}, "charges_of_unlike_sites_e": {"Au1": -0.71, "Au2": -0.5, "Au3": -0.71, "Al1": 1.84, "Al2": 1.74}, "mean_basin_volumes_Å3": {"Pd": 22.4, "Au": 20.1, "Al": 7.1}}, "ground_state": {"method": "r²SCAN", "program": "our DFT code", "energy_above_hull_meV_per_atom": 77, "magnetic_order": "none"}, "run_times": {"this_property": ["Our DFT code, r²SCAN single point with Bader charges (12 atoms, 432 k-points): 13 s on 16 vCPUs (AMD EPYC)."]}}